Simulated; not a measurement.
{"formula": "C5H11CoNO7S", "space_group": "P2_1", "property": "electronic permittivity and Born charges", "method": {"name": "HSE06 perturbation theory, with the ions held, on the structure from r²SCAN+rVV10, in its magnetic order", "program": "dft", "known_error": "In our tests of HSE06 on 15 magnetic insulators, beside four in which it gave no value or didn't finish, the electronic permittivity was typically 6% from the measured one, and no crystal's mean error was much over 10%, except in two compounds of Eu, whose values were 20 and 51% too high, but no tested crystal was molecular or hydrogen-bonded or was made of layers or chains."}, "notes": ["The indices and the reflectance, at normal incidence, hold well below the gap and above the vibrations, and the polarisability is by Clausius and Mossotti's relation. A single permittivity is a mean over directions, and the single index and the reflectance follow from the mean electronic permittivity. The principal indices are listed lowest first, and the birefringence is their spread.", "Tensors have x along a and y in the plane of a and b, and a Born tensor is that of the atom at its site's listed position, with a row for each direction of the field. An element's sites are numbered in the structure's order.", "The structure's stability wasn't tested in HSE06.", "The remaining notes are on the crystal's structure and ground state.", "Without a U, the gap in r²SCAN+rVV10 of a compound with moments on an open d shell can be several times too narrow.", "r²SCAN+rVV10 can choose the wrong magnetic order, or give one to a crystal that really has none."], "caution": "The crystal's structure or ground state is in some doubt; see the notes after the results.", "structure": {"cell": {"a": 5.178, "b": 9.645, "c": 9.56, "beta": 103.63}, "sites": [["N", "2a", 0.1662, -0.0008, 0.229], ["H", "2a", 0.0626, 0.7061, 0.1552], ["H", "2a", 0.0244, 0.9828, 0.0056], ["H", "2a", 0.2186, 0.3472, 0.2452], ["H", "2a", 0.2618, 0.1122, 0.7122], ["H", "2a", 0.3245, 0.9509, 0.2028], ["H", "2a", 0.2688, 0.6459, 0.284], ["H", "2a", 0.3852, 0.2442, 0.1383], ["H", "2a", 0.3854, 0.9349, 0.6026], ["H", "2a", 0.4704, 0.1157, 0.3604], ["H", "2a", 0.4576, 0.34, 0.4874], ["H", "2a", 0.5362, 0.5329, 0.1696], ["Co", "2a", 0.019, 0.8684, 0.3714], ["C", "2a", 0.0419, 0.5232, 0.9019], ["C", "2a", 0.1097, 0.1571, 0.4239], ["C", "2a", 0.2273, 0.2458, 0.1963], ["C", "2a", 0.2601, 0.1284, 0.3065], ["C", "2a", 0.3107, 0.4598, 0.8983], ["O", "2a", 0.0473, 0.5685, 0.5487], ["O", "2a", 0.1652, 0.2718, 0.4897], ["O", "2a", 0.0883, 0.6856, 0.258], ["O", "2a", 0.3246, 0.3864, 0.7903], ["O", "2a", 0.3643, 0.8677, 0.5228], ["O", "2a", 0.4285, 0.0615, 0.7279], ["O", "2a", 0.5036, 0.4865, 1.0003], ["S", "2a", 0.0944, 0.7118, 0.9231]], "relaxed_in": "r²SCAN+rVV10", "starting_structure": "a measured one from the Crystallography Open Database"}, "values": {"electronic_permittivity": 2.6, "refractive_index": 1.61, "principal_refractive_indices": [1.582, 1.623, 1.635], "birefringence": 0.053, "reflectance_below_the_gap": 0.055, "electronic_polarisability_Å3_per_formula_unit": 19.3, "electronic_permittivity_tensor": [[2.52, 0, 0.05], [0, 2.63, 0], [0.05, 0, 2.65]], "born_charges_e": [{"site": "N", "mean": -0.91, "tensor": [[-0.84, 0.1, -0.03], [-0.04, -1.03, 0.13], [0.01, 0.14, -0.85]]}, {"site": "H1", "mean": 0.56, "tensor": [[0.27, 0.03, -0.14], [-0.02, 0.34, 0.16], [-0.1, -0.06, 1.07]]}, {"site": "H2", "mean": 0.05, "tensor": [[0.15, 0.02, -0.05], [0.04, 0.04, -0.06], [0.01, -0.01, -0.04]]}, {"site": "H3", "mean": 0.07, "tensor": [[0.07, 0, -0.02], [0.01, 0, -0.07], [-0.04, -0.04, 0.14]]}, {"site": "H4", "mean": 0.52, "tensor": [[0.63, -0.21, 0.05], [-0.18, 0.46, -0.03], [0.01, -0.02, 0.46]]}, {"site": "H5", "mean": 0.43, "tensor": [[0.83, -0.29, -0.13], [-0.16, 0.31, 0], [-0.14, 0.03, 0.14]]}, {"site": "H6", "mean": 0.6, "tensor": [[0.91, -0.28, 0.1], [-0.35, 0.52, -0.05], [0.07, -0.05, 0.38]]}, {"site": "H7", "mean": 0.05, "tensor": [[0.04, -0.04, -0.07], [-0.04, 0.13, -0.03], [-0.05, -0.01, -0.04]]}, {"site": "H8", "mean": 0.66, "tensor": [[0.23, -0.06, -0.01], [-0.1, 0.8, 0.39], [-0.11, 0.51, 0.94]]}, {"site": "H9", "mean": 0.11, "tensor": [[0.22, 0.04, 0], [0.01, 0.09, -0.02], [-0.01, 0.04, 0.01]]}, {"site": "H10", "mean": 0.7, "tensor": [[1.17, 0.42, -0.06], [0.55, 0.57, 0.08], [0.07, 0.15, 0.34]]}, {"site": "H11", "mean": 0.71, "tensor": [[0.3, 0.03, 0.13], [-0.01, 0.44, 0.26], [0.03, 0.31, 1.39]]}, {"site": "Co", "mean": 2.15, "tensor": [[1.72, 0.17, 0.22], [0.07, 2.38, -0.4], [0.11, -0.19, 2.35]]}, {"site": "C1", "mean": 0.31, "tensor": [[0.01, 0.2, 0.22], [0.25, 0.44, 0], [0.18, 0.19, 0.48]]}, {"site": "C2", "mean": 1.67, "tensor": [[1.08, 0.59, -0.35], [1.04, 2.54, 0.56], [-0.34, 1.03, 1.41]]}, {"site": "C3", "mean": 0.04, "tensor": [[0.15, 0.09, 0.2], [0.05, -0.14, 0.09], [0.2, 0.04, 0.09]]}, {"site": "C4", "mean": 0.2, "tensor": [[-0.13, -0.02, 0.11], [0.01, 0.5, 0.12], [0.04, 0.06, 0.24]]}, {"site": "C5", "mean": 1.53, "tensor": [[1.61, -0.27, 0.45], [-0.63, 0.9, 0.73], [0.43, 0.83, 2.09]]}, {"site": "O1", "mean": -1.31, "tensor": [[-1.14, 0.37, 0.2], [0.79, -1.87, -0.06], [0.07, 0.32, -0.92]]}, {"site": "O2", "mean": -1.57, "tensor": [[-1.16, -0.28, 0.1], [-0.21, -2.11, -1.03], [0.24, -0.97, -1.43]]}, {"site": "O3", "mean": -1.15, "tensor": [[-1.04, 0.13, 0.06], [0.21, -1.12, -0.23], [0.07, -0.08, -1.3]]}, {"site": "O4", "mean": -1.38, "tensor": [[-1.3, 0, -0.18], [0.26, -1.1, -0.64], [0.05, -0.64, -1.73]]}, {"site": "O5", "mean": -1.23, "tensor": [[-1.28, 0.23, -0.26], [0.39, -1.11, -0.02], [-0.21, -0.08, -1.31]]}, {"site": "O6", "mean": -1.2, "tensor": [[-1.02, 0.02, -0.15], [-0.05, -1.07, -0.01], [-0.1, -0.09, -1.51]]}, {"site": "O7", "mean": -1.4, "tensor": [[-1.42, 0.02, -0.48], [0.04, -0.83, -0.26], [-0.72, -0.25, -1.94]]}, {"site": "S", "mean": -0.21, "tensor": [[-0.07, 0.03, 0.06], [0.1, -0.1, -0.03], [0.21, -0.04, -0.46]]}]}, "ground_state": {"method": "r²SCAN+rVV10", "program": "dft", "energy_above_hull_meV_per_atom": 138, "magnetic_order": "ferromagnetic", "kind_of_order_is_decided_in_this_method": false}, "notes_on_the_results": {"notes": ["The remaining notes are on the crystal's structure and ground state.", "The crystal's relaxation moved far from the starting structure.", "Its volume ends 6% smaller than in the measured structure from which it began. The calculation leaves out thermal and zero-point expansion.", "The magnetic order is undecided, since the lowest states are too close to rank with confidence."]}, "run_times": {"this_property": ["HSE06 single point (52 atoms, 12 k-points, spin-polarised): 3.7 min on 16 vCPUs (Intel Xeon).", "HSE06 DFPT permittivity and Born charges with their ground state (52 atoms, 12 k-points, further k-points of its own for the field's response, spin-polarised): 7.8 min on 32 vCPUs (Intel Xeon).", "Together these used 5.2 vCPU-hours."]}}